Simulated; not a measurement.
{"formula": "Ba4Ag2In", "space_group": "R-3m", "property": "magnetic ground state among collinear orders", "method": {"name": "r²SCAN", "program": "dft", "known_error": "On metals with no moment on V to Ni or in an f shell in our tests, it told rightly whether a magnet has a net moment or is an antiferromagnet in 4 of 7, gave moments to 7 of 18 that have no magnetic order, and made weak magnets' moments several times too large. Its competing phases and elements may have used any of our builds. Put on one zero, their energies agreed within 0.13 meV per atom in nine of ten, but about one magnetic run in fifty ended in another state."}, "notes": ["The moments are spins alone, and a site's is that within a sphere whose radius is about 0.4 of its atom's shortest bond.", "This is the lowest state found from five collinear starts."], "caution": "Some of these results are doubtful; see the notes after them.", "structure": {"cell": {"a": 5.881, "c": 28.422}, "sites": [["Ba", "6c", 0, 0, 0.1241], ["Ba", "6c", 0, 0, 0.3751], ["Ag", "6c", 0, 0, 0.2505], ["In", "3a", 0, 0, 0]], "relaxed_in": "r²SCAN", "starting_structure": "a calculated one from the Alexandria database"}, "values": {"magnetic_order": "ferromagnetic", "kind_of_order_is_decided_in_this_method": false, "net_moment_μB_per_formula_unit": 0.39, "magnetisation_T": 0.016, "site_moments_μB": {"In": 0.06}, "spin_polarisation_at_fermi_level_percent": -11}, "ground_state": {"method": "r²SCAN", "program": "dft", "energy_above_hull_meV_per_atom": 52}, "notes_on_the_results": {"notes": ["Its moments are too faint for the states to be ranked, so the kind of order isn't decided.", "The polarisation is averaged over about 0.1 eV, and is negative since it favours the minority spin.", "DFT often gives a metal weak moments that the real one lacks, so this one's may not be real."]}}